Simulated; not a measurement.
{"material": "amorphous SiO₂/largely crystalline HfO₂ with an oxide layer of 75% Rb and 25% Ge", "family": "dipole layers between amorphous silica and largely crystalline hafnia", "design": {"dopant": "Rb", "codopant": "Ge", "share": 25}, "added_cations_1e14_per_cm2": {"Ge": 1.81, "Rb": 5.44}, "method": "Learned potentials made this structure. NEP89 quenched the two films, and PET-MAD relaxed them, and then, with every mass set to 25 u, melted the middle of the stack at 5000 K, held it at 3200 K for 4.5 ps, cooled it to 1400 K in 9 ps and then to 100 K, and relaxed it. r²SCAN at 500 eV (PAW, Γ point, dipole correction) then relaxed it for up to 12 steps, towards 0.12 eV/Å. Atoms tagged 0 stayed where the potentials put them, and those tagged 2 moved as one body. The undoped stacks' and crystalline oxides' values were calculated beforehand in the DFT code, with the same PAW files. A threshold shift is the vacuum step of a blank, which is the same stack with a layer of HfO₂, less this stack's.", "check_against_measurements": "This method missed its check: for six elements, differences between mean shifts were 0.32 V off, where 0.25 was allowed and predicting no change gives 0.44. That supports a large change's direction, and not its size. The other quantities are unchecked. No measured shift was compared for Ge. No measured shift was compared for Rb.", "limits": "There is no silicon channel, gate metal or fixed charge, and the layer was put at the interface by hand. The potentials have no explicit long-range electrostatics. PET-MAD's energies favour large dipoles more than r²SCAN's do, so it probably exaggerates differences between layers. The slab's free faces can set its gap. The melt's height is fixed by an assumed volume for each oxide, which the added thickness mostly repeats.", "note": "This is one small glass. Its step scatters from glass to glass by 0.6 to 1.2 V, depending on the layer, so only the mean of many is a prediction. A state's shares are as the DFT code divides it among the atoms, and another division would give other shares.", "zero_of_the_shifts": "The blank only adds HfO₂ to HfO₂, which should shift nothing, yet its vacuum step lies 0.26 ± 0.05 V from that of the stack with no layer, for an unknown cause. So the zero of these shifts is unsure by about that much, and those from the blank were mostly more negative than the measured ones.", "threshold_shift_of_all_cells_V": {"mean": -1.638, "standard_error": 0.102, "cells": 123, "mean_from_the_stack_with_no_layer": -1.373}, "r2SCAN": {"vacuum_step_hafnia_less_silica_eV": -0.447, "slab_gap_eV": 4.015, "highest_filled_state_shares": {"O": 0.94, "Si": 0.04, "Hf": 0.01, "Rb": 0.01, "Ge": 0.0}, "lowest_empty_state_shares": {"O": 0.57, "Si": 0.12, "Hf": 0.14, "Rb": 0.14, "Ge": 0.02}, "threshold_shift_V": -1.161, "largest_force_left_eV_per_angstrom": 0.119, "dopants": {"Ge": {"effective_coordination_number": 4.38, "oxygen_bond_angstrom": 1.783, "share_of_its_oxygens_on_Si": 0.56, "share_of_its_oxygens_on_Hf": 0.44}, "Rb": {"effective_coordination_number": 5.19, "oxygen_bond_angstrom": 2.927, "share_of_its_oxygens_on_Si": 0.65, "share_of_its_oxygens_on_Hf": 0.48}}, "Si_O_Si_bridges": 43, "oxygens_on_one_Si": 11, "O_O_bonds": 0}, "structure_from_the_learned_potentials": {"cell_angstrom": [10.5, 10.5, 29.0], "elements": "O O O Si O Si O Si O O O Si Si O Si O Si O O Si O O O Si Si O O O Si Si O Si O Si O Si O Si O Si O O Si O Si O O O O Si O O O O O O O O O O Si O Si O Si O O O O O Si O Hf Hf O Hf O O O O O O Hf O Hf Hf O Hf O Hf O O O O O Hf Hf Hf O O Hf O Hf O O O O Hf Hf O O O Hf O O O Hf O O Hf O O O Hf O O O O O O Hf O Hf O O O Hf O O Hf O O Hf O Rb Rb Rb Rb O O Ge O Rb O O O O Rb Ge", "tags": "111010011010001111101001000000111001010101100100101101010011110010001110222112122122121111221112111212121121212122121122212221212111212212121221111111111111111", "positions_angstrom": [[2.514, 5.845, 9.835], [4.136, 3.91, 10.611], [4.728, 0.5, 9.737], [3.048, 6.274, 8.352], [5.78, 6.323, 10.148], [3.704, 4.766, 5.887], [3.866, 1.414, 7.397], [4.857, 2.87, 11.649], [9.817, 10.196, 12.302], [5.513, 8.206, 5.272], [7.247, 5.179, 12.064], [8.765, 9.824, 6.205], [5.03, 0.634, 8.214], [2.208, 0.648, 5.448], [3.024, 5.777, 16.229], [5.104, 9.448, 11.67], [5.674, 7.4, 8.898], [7.763, 10.274, 11.017], [8.694, 1.607, 9.659], [8.962, 6.721, 6.396], [4.842, 3.672, 13.106], [8.94, 5.704, 7.676], [10.147, 10.12, 5.36], [4.168, 5.129, 13.383], [7.987, 1.631, 8.191], [7.657, 6.452, 5.425], [0.04, 3.918, 8.833], [5.44, 9.821, 7.323], [5.764, 9.775, 5.716], [8.961, 4.293, 8.472], [3.992, 5.124, 14.998], [6.58, 9.2, 11.032], [1.229, 1.602, 8.801], [3.611, 1.467, 5.797], [2.461, 5.691, 5.284], [6.298, 6.432, 11.703], [8.666, 0.412, 7.394], [9.417, 3.152, 13.734], [1.766, 6.825, 7.531], [1.173, 10.462, 8.965], [6.324, 6.992, 7.469], [8.195, 4.395, 9.891], [2.74, 4.644, 10.906], [6.371, 1.542, 8.264], [6.106, 6.777, 5.864], [0.094, 1.629, 11.059], [8.414, 3.063, 7.542], [5.112, 5.533, 5.461], [2.456, 9.889, 9.736], [1.471, 6.856, 5.922], [6.435, 8.689, 9.477], [10.257, 9.998, 9.7], [4.819, 0.511, 5.12], [2.787, 5.213, 12.466], [8.879, 8.308, 6.801], [6.384, 2.807, 11.142], [3.632, 4.993, 7.507], [3.628, 3.132, 5.474], [5.118, 6.326, 12.836], [8.68, 2.974, 12.255], [9.326, 0.416, 10.77], [7.1, 7.839, 11.867], [1.202, 9.896, 5.867], [1.726, 8.403, 5.387], [7.662, 3.785, 11.32], [1.096, 9.805, 7.471], [4.09, 7.516, 8.55], [7.354, 10.024, 5.388], [3.987, 1.563, 11.91], [1.558, 3.583, 10.803], [0.6, 2.674, 9.846], [10.402, 6.494, 5.654], [4.098, 9.476, 23.446], [9.355, 9.471, 23.458], [5.245, 0.723, 23.88], [2.198, 8.886, 16.168], [3.859, 6.248, 17.558], [0.319, 2.471, 22.061], [1.919, 2.367, 18.165], [5.571, 5.975, 22.061], [5.241, 4.226, 23.875], [1.657, 7.949, 20.25], [4.094, 5.972, 23.445], [8.101, 2.471, 21.875], [3.103, 9.62, 19.824], [1.436, 0.723, 22.343], [7.276, 0.776, 20.112], [0.92, 0.501, 13.032], [1.681, 0.686, 20.273], [7.738, 5.927, 19.601], [0.322, 9.473, 22.063], [8.096, 5.974, 21.874], [4.167, 0.784, 19.524], [1.883, 9.655, 18.148], [6.88, 4.151, 20.248], [1.431, 7.722, 22.339], [5.372, 7.783, 18.048], [3.125, 2.535, 19.796], [1.212, 6.091, 18.623], [2.805, 0.728, 23.818], [0.526, 0.805, 18.515], [10.498, 7.717, 23.873], [2.983, 5.903, 19.641], [5.241, 7.723, 23.876], [4.12, 7.805, 19.623], [4.163, 8.936, 16.848], [8.059, 0.723, 23.836], [7.912, 9.35, 19.663], [4.096, 2.472, 23.448], [1.479, 10.127, 14.799], [2.844, 5.969, 21.856], [9.447, 4.674, 14.083], [1.432, 4.221, 22.341], [2.85, 9.484, 21.858], [4.078, 4.238, 19.501], [5.576, 9.476, 22.066], [8.089, 2.638, 19.659], [10.02, 2.306, 19.298], [2.802, 4.224, 23.814], [9.353, 2.468, 23.458], [0.316, 5.97, 22.058], [1.979, 4.666, 16.673], [8.056, 7.724, 23.831], [6.686, 4.224, 22.357], [10.498, 4.22, 23.875], [6.653, 6.242, 17.966], [2.849, 2.471, 21.857], [0.32, 2.296, 13.742], [2.802, 7.725, 23.808], [9.829, 9.817, 19.171], [0.336, 7.964, 18.685], [1.65, 4.152, 20.203], [9.35, 5.969, 23.457], [6.83, 9.208, 17.997], [8.055, 4.222, 23.831], [8.105, 9.481, 21.875], [0.566, 4.146, 18.301], [0.002, 0.72, 23.878], [9.056, 7.461, 19.292], [6.691, 0.724, 22.36], [9.19, 4.645, 19.087], [5.575, 2.473, 22.067], [6.686, 7.724, 22.358], [0.387, 8.154, 16.72], [0.464, 6.648, 13.682], [8.809, 9.432, 15.244], [7.107, 4.96, 15.504], [5.491, 0.903, 17.143], [6.741, 7.743, 20.259], [8.41, 2.291, 14.829], [9.013, 2.287, 16.498], [2.44, 10.092, 12.246], [2.544, 2.488, 15.33], [7.676, 2.4, 17.647], [10.069, 3.625, 16.667], [2.494, 7.082, 15.415], [9.968, 0.845, 16.773], [10.258, 7.313, 9.783], [3.693, 10.435, 11.06]]}, "structure_after_r2SCAN": {"cell_angstrom": [10.5, 10.5, 29.0], "elements": "O O O Si O Si O Si O O O Si Si O Si O Si O O Si O O O Si Si O O O Si Si O Si O Si O Si O Si O Si O O Si O Si O O O O Si O O O O O O O O O O Si O Si O Si O O O O O Si O Hf Hf O Hf O O O O O O Hf O Hf Hf O Hf O Hf O O O O O Hf Hf Hf O O Hf O Hf O O O O Hf Hf O O O Hf O O O Hf O O Hf O O O Hf O O O O O O Hf O Hf O O O Hf O O Hf O O Hf O Rb Rb Rb Rb O O Ge O Rb O O O O Rb Ge", "tags": "111010011010001111101001000000111001010101100100101101010011110010001110222112122122121111221112111212121121212122121122212221212111212212121221111111111111111", "positions_angstrom": [[2.51, 5.887, 9.833], [4.258, 4.078, 10.712], [4.728, 0.597, 9.75], [3.048, 6.274, 8.352], [5.837, 6.369, 10.077], [3.704, 4.766, 5.887], [3.866, 1.414, 7.397], [4.876, 3.012, 11.794], [9.853, 10.543, 12.385], [5.513, 8.206, 5.272], [7.192, 5.266, 12.044], [8.765, 9.824, 6.205], [5.03, 0.634, 8.214], [2.208, 0.648, 5.448], [3.092, 6.626, 16.048], [5.145, 9.574, 11.694], [5.673, 7.458, 8.869], [7.843, 10.266, 11.026], [8.665, 1.616, 9.666], [8.962, 6.721, 6.396], [4.78, 3.867, 13.233], [8.94, 5.704, 7.676], [10.147, 10.12, 5.36], [4.147, 5.377, 13.361], [7.987, 1.631, 8.191], [7.657, 6.452, 5.425], [0.04, 3.918, 8.833], [5.44, 9.821, 7.323], [5.764, 9.775, 5.716], [8.961, 4.293, 8.472], [3.977, 5.702, 14.93], [6.596, 9.275, 11.017], [1.263, 1.605, 8.714], [3.611, 1.467, 5.797], [2.461, 5.691, 5.284], [6.292, 6.524, 11.628], [8.666, 0.412, 7.394], [9.658, 3.825, 13.381], [1.766, 6.825, 7.531], [1.214, 10.468, 8.958], [6.324, 6.992, 7.469], [8.062, 4.462, 9.791], [2.797, 4.722, 10.918], [6.371, 1.542, 8.264], [6.106, 6.777, 5.864], [0.151, 1.743, 10.946], [8.414, 3.063, 7.542], [5.112, 5.533, 5.461], [2.521, 9.931, 9.702], [1.471, 6.856, 5.922], [6.398, 8.767, 9.462], [10.317, 10.035, 9.759], [4.819, 0.511, 5.12], [2.759, 5.337, 12.448], [8.879, 8.308, 6.801], [6.418, 2.843, 11.342], [3.632, 4.993, 7.507], [3.628, 3.132, 5.474], [5.07, 6.52, 12.69], [8.89, 3.288, 12.02], [9.363, 0.499, 10.775], [7.124, 7.901, 11.809], [1.202, 9.896, 5.867], [1.726, 8.403, 5.387], [7.642, 3.906, 11.268], [1.096, 9.805, 7.471], [4.09, 7.516, 8.55], [7.354, 10.024, 5.388], [3.984, 1.697, 11.96], [1.747, 3.548, 10.689], [0.718, 2.719, 9.753], [10.402, 6.494, 5.654], [4.034, 10.54, 23.171], [9.291, 10.535, 23.183], [5.181, 1.787, 23.605], [2.261, 9.705, 16.0], [3.899, 7.19, 17.36], [0.254, 3.535, 21.786], [1.858, 3.405, 17.93], [5.506, 7.039, 21.786], [5.177, 5.29, 23.6], [1.575, 9.041, 19.996], [4.03, 7.037, 23.17], [8.037, 3.536, 21.6], [3.058, 10.629, 19.544], [1.372, 1.787, 22.068], [7.207, 1.832, 19.849], [1.007, 1.001, 12.852], [1.634, 1.721, 20.003], [7.728, 6.962, 19.344], [0.257, 10.537, 21.788], [8.032, 7.039, 21.599], [4.105, 1.807, 19.216], [1.811, 10.644, 17.885], [6.83, 5.208, 19.972], [1.366, 8.786, 22.064], [5.413, 8.772, 17.902], [3.081, 3.548, 19.54], [1.163, 7.127, 18.429], [2.74, 1.792, 23.544], [0.5, 1.837, 18.259], [10.434, 8.782, 23.598], [2.953, 6.91, 19.398], [5.176, 8.788, 23.601], [4.039, 8.801, 19.406], [4.159, 9.912, 16.749], [7.995, 1.788, 23.561], [7.864, 10.415, 19.394], [4.031, 3.537, 23.173], [1.632, 10.994, 14.691], [2.78, 7.034, 21.581], [9.902, 5.377, 13.35], [1.368, 5.285, 22.066], [2.785, 10.548, 21.583], [4.039, 5.246, 19.292], [5.512, 10.54, 21.791], [8.029, 3.682, 19.38], [9.955, 3.329, 19.016], [2.737, 5.288, 23.539], [9.288, 3.533, 23.183], [0.252, 7.034, 21.783], [1.948, 5.641, 16.532], [7.991, 8.788, 23.556], [6.622, 5.288, 22.082], [10.434, 5.284, 23.6], [6.731, 7.29, 17.649], [2.784, 3.535, 21.582], [0.452, 2.835, 13.495], [2.738, 8.789, 23.533], [9.727, 10.864, 18.777], [0.281, 8.99, 18.444], [1.599, 5.179, 19.942], [9.286, 7.033, 23.182], [6.825, 10.244, 17.713], [7.99, 5.286, 23.556], [8.04, 10.545, 21.6], [0.526, 5.186, 18.062], [-0.062, 1.784, 23.603], [9.027, 8.525, 19.166], [6.626, 1.788, 22.085], [9.147, 5.679, 18.843], [5.511, 3.538, 21.792], [6.621, 8.788, 22.083], [0.411, 9.005, 16.462], [0.822, 7.576, 13.238], [8.762, 10.394, 15.23], [7.699, 6.18, 15.12], [5.442, 1.925, 16.754], [6.628, 8.797, 19.929], [8.521, 3.336, 14.553], [9.027, 3.356, 16.24], [2.391, 10.236, 12.196], [2.339, 3.298, 15.26], [7.668, 3.381, 17.361], [9.96, 4.792, 16.399], [2.672, 7.925, 15.167], [10.072, 1.973, 16.461], [9.979, 7.311, 9.881], [3.712, 10.537, 11.081]]}, "run_times": ["melt and quench of 2 cells with the learned potential PET-MAD, 64 runs (159 atoms): 2,054 to 6,371 s each on 4 vCPUs (AMD EPYC, Intel Xeon).", "r²SCAN relaxation, 125 runs (159 atoms): 105 to 773 s each on 16 vCPUs (AMD EPYC, Intel Xeon).", "HSE06 single point, 4 runs (159 atoms): 440 to 1,208 s each on 16 vCPUs (AMD EPYC, Intel Xeon)."]}